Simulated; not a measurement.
{"formula": "La3Pt8Cu", "space_group": "R3m", "property": "electric field gradients and quadrupole couplings", "method": {"name": "r²SCAN", "program": "dft", "known_error": "These runs use's own PAW data, which differ from the ground state's."}, "notes": ["The gradients are for atoms at rest. Vzz is the tensor's principal value of largest size. A coupling is the size of eQVzz/h, for the isotope's tabulated quadrupole moment Q (Stone, IAEA, INDC(NDS)-0833, 2021). A site's number counts its element's sites in the structure's order.", "Spin–orbit coupling is left out, which can move the gradients at and beside Pt. In our tests it moved some heavy elements' by next to nothing, and Bi's in Bi₂Se₃ by over half.", "At La1, La2, La3 and Cu, a coarser mesh of k-points may change the gradient by up to a quarter, or by 0.04 × 10²¹ V/m² where it is small."], "caution": "Some of these results are doubtful; see the notes after them.", "values": {"sites": {"La1": {"Vzz_1e21_V_per_m2": 8.56, "asymmetry": 0.0, "isotope": "139La", "quadrupole_coupling_size_MHz": 42.7, "highest_NQR_line_MHz": 9.14}, "La2": {"Vzz_1e21_V_per_m2": 2.62, "asymmetry": 0.0, "isotope": "139La", "quadrupole_coupling_size_MHz": 13.1, "highest_NQR_line_MHz": 2.8}, "La3": {"Vzz_1e21_V_per_m2": 2.29, "asymmetry": 0.0, "isotope": "139La", "quadrupole_coupling_size_MHz": 11.4, "highest_NQR_line_MHz": 2.45}, "Pt1": {"Vzz_1e21_V_per_m2": -19.4, "asymmetry": 0.0, "Vzz_axis": "along c"}, "Pt2": {"Vzz_1e21_V_per_m2": -31.7, "asymmetry": 0.0, "Vzz_axis": "along c"}, "Pt3": {"Vzz_1e21_V_per_m2": -24.8, "asymmetry": 0.87, "Vzz_axis": "at 34° to its shortest bond (to Pt)"}, "Pt4": {"Vzz_1e21_V_per_m2": -30.1, "asymmetry": 0.17, "Vzz_axis": "at 37° to its shortest bond (to Pt)"}, "Cu": {"Vzz_1e21_V_per_m2": -2.56, "asymmetry": 0.0, "isotope": "63Cu", "quadrupole_coupling_size_MHz": 13.6, "highest_NQR_line_MHz": 6.8}}}, "structure": {"cell": {"a": 5.461, "c": 26.795}, "sites": [["La", "3a", 0, 0, 0], ["La", "3a", 0, 0, 0.1303], ["La", "3a", 0, 0, 0.521], ["Pt", "3a", 0, 0, 0.3189], ["Pt", "3a", 0, 0, 0.8198], ["Pt", "9b", 0.1671, 0.8329, 0.4024], ["Pt", "9b", 0.1679, 0.8321, 0.9035], ["Cu", "3a", 0, 0, 0.6512]], "relaxed_in": "r²SCAN", "starting_structure": "a calculated one from the Alexandria database"}, "ground_state": {"method": "r²SCAN", "program": "dft", "energy_above_hull_meV_per_atom": 37, "magnetic_order": "none"}, "notes_on_the_results": {"notes": ["By Löwdin's projections in the DFT code, Pt2's d orbitals hold 8.98 electrons, and dxy + dx²−y² − (dxz + dyz)/2 − dz² is +0.10, with z along the axis of Vzz; Pt3's d orbitals hold 8.99 electrons, and dxy + dx²−y² − (dxz + dyz)/2 − dz² is +0.12, with z along the axis of Vzz; Pt4's d orbitals hold 8.95 electrons, and dxy + dx²−y² − (dxz + dyz)/2 − dz² is +0.11, with z along the axis of Vzz. These counts move charge from anions to cations, so they compare only between sites with like neighbours, and to about 0.03 electron. A positive imbalance makes Vzz more positive, but uneven p orbitals, which aren't counted, often outweigh it.", "The gradient at Pt1, Pt2, Pt3 and Pt4 is what is left of large parts that cancel.", "We haven't compared a gradient at Pt1, Pt2, Pt3 and Pt4 with measurement, so the known error doesn't cover it.", "Where the asymmetry is near 1, Vzz's sign and axis say little."]}, "run_times": {"this_property": ["r²SCAN single point with electric field gradients (12 atoms, 864 k-points): 4.8 min on 4 vCPUs (Intel Xeon).", "r²SCAN single point with electric field gradients on a coarser k-mesh as a check (12 atoms, 500 k-points): 59 s on 4 vCPUs (Intel Xeon).", "r²SCAN single point (12 atoms, 500 k-points): 88 s on 4 vCPUs (AMD EPYC).", "Together these used 29 vCPU-minutes."]}}